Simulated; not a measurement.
{"formula": "Sr(N3)2", "space_group": "Fddd", "property": "relaxed structure and ground state", "method": {"name": "PBE0", "program": "dft", "in_general": "The crystal is relaxed with density functional theory in a plane-wave PAW code, using PBE0, a hybrid functional with a quarter of exact exchange, with spin. DFT starts from a learned potential's guess (PET-MAD or PET-OMat) where that lies near the starting structure, and from the starting structure too where the guess goes far. A few collinear magnetic orders are tried wherever a moment survives, and the relaxation keeps the starting symmetry unless such an order lowers it. All this is at 0 K, for perfectly ordered crystals, without zero-point energy, spin–orbit coupling, a Hubbard U or long-range dispersion forces. Here r²SCAN relaxes each crystal first and searches its magnetic orders. PBE0 then relaxes it again on a coarser k-mesh, and its energy is corrected to the usual mesh by the change that r²SCAN shows between the two. In HSE06, where we tested it, that leaves an error of about 2 meV per atom in an insulator, and up to 20 in a metal. Where both functionals give a crystal no moments and a gap of over 0.15 eV, and r²SCAN shows that the coarser mesh displaces its structure, that is corrected in the same way."}, "values": {"volume_Å3_per_atom": 15.2, "density_g_per_cm3": 2.68, "formation_energy_eV_per_atom": -0.094, "band_gap_eV": 5.75, "least_direct_gap_eV": 5.75, "magnetic_order": "none"}, "structure": {"origin_choice": 2, "cell": {"a": 6.119, "b": 11.576, "c": 12.017}, "sites": [["Sr", "8a", 0.125, 0.125, 0.125], ["N", "16g", 0.125, 0.125, 0.4994], ["N", "32h", 0.0215, 0.3109, 0.9997]], "relaxed_in": "PBE0", "starting_structure": "a measured one from the Crystallography Open Database", "before_relaxation": {"space_group": "Fddd", "origin_choice": 2, "cell": {"a": 6.12, "b": 11.546, "c": 11.826}, "sites": [["Sr", "8a", 0.125, 0.125, 0.125], ["N", "16g", 0.125, 0.125, 0.4996], ["N", "32h", 0.0222, 0.3099, 0.9991]]}}, "measured": ["Measured at an unlisted temperature: a = 6.120 Å, b = 11.546 Å and c = 11.826 Å (Reckeweg and Simon, Zeitschrift für Naturforschung B 58, 1097, 2003; COD 7222771). The relaxed volume is 1.9% larger. In the measured cell, the relaxed fractional coordinates put every atom within 0.02 Å of its measured place."], "notes_on_the_results": {"notes": ["Relaxed Sr(N₃)₂: space group Fddd, 14 atoms in the primitive cell, 15.20 Å³ per atom, 2.68 g/cm³", "Neighbours: Sr has 8 N (4 at 2.70 and 4 at 2.73 Å) [SrN₈ square antiprism; 4 more N at 3.41 Å]. N1 has 2 N at 1.16 Å (179° apart). N2 has 1 N at 1.16 Å and 2 Sr at 2.70 and 2.73 Å.", "Formation energy: −0.094 eV per atom, from fcc Sr (space group Fm-3m) and N₂ molecules.", "Magnetism: no moments.", "r²SCAN had relaxed the crystal to 14.91 Å³ per atom.", "Band gap (PBE0): 5.75 eV, direct, at Γ. The valence bands are as high at the zone-boundary point k = (0.5, 0.5, 0.5), to within 0.01 eV. On this structure r²SCAN's gap is 4.16 eV, and direct. Here k is in the reciprocal axes of the conventional cell."]}, "run_times": {"this_calculation": ["r²SCAN single point, 4 runs (14 atoms): from 8 s (6×6×6 k-mesh) to 19 s (192 k-points) on 4 vCPUs (AMD EPYC), summing to 47 s.", "r²SCAN relaxation (14 atoms, 45 k-points, 6 steps): 31 s on 4 vCPUs (AMD EPYC).", "PBE0 relaxation (14 atoms, 3×3×3 k-mesh, 6 steps): 25 s on 16 vCPUs (AMD EPYC).", "r²SCAN single point with band energies, 2 runs (14 atoms, 45 k-points): 12 s (bands at 18 k-points) and 19 s (bands at 58 k-points) on 4 vCPUs (AMD EPYC).", "PBE0 single point with band energies (14 atoms, 3×3×3 k-mesh, bands at 6 k-points): 43 s on 16 vCPUs (Intel Xeon).", "Together these used 25 vCPU-minutes."]}}